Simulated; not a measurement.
{"formula": "Cs2PCl6", "space_group": "Fm-3m", "property": "effective masses", "method": {"name": "r²SCAN+rVV10 without spin–orbit coupling or phonons, as the bare bands' conductivity masses, averaged over each edge's carriers at 300 K", "program": "The DFT code and BoltzTraP2 26.3.1", "known_error": "Our tests don't cover masses that fail their checks, or that are from a gap under 0.1 eV."}, "notes": ["Carrier masses, by BoltzTraP2 on the DFT code's bands in r²SCAN+rVV10 without spin–orbit coupling, whose gap is 0.09 eV. They are averaged over the carriers in all of a band edge's valleys at 300 K, with one relaxation time, and over magnetic domains. The figures in these notes are only a guide, and aren't given as values.", "The remaining notes are on the crystal's structure and ground state.", "r²SCAN+rVV10 can choose the wrong magnetic order, or give one to a crystal that really has none."], "caution": "Some of these results are doubtful; see the notes after them.", "values": {"electron_mass_mₑ": null, "hole_mass_mₑ": null}, "structure": {"cell": {"a": 10.088}, "sites": [["Cs", "8c", 0.25, 0.25, 0.25], ["P", "4a", 0, 0, 0], ["Cl", "24e", 0.2275, 0, 0]], "relaxed_in": "r²SCAN+rVV10", "starting_structure": "a calculated one from the Alexandria database"}, "ground_state": {"method": "r²SCAN+rVV10", "program": "dft", "energy_above_hull_meV_per_atom": 0, "magnetic_order": "antiferromagnetic"}, "notes_on_the_results": {"notes": ["Electrons: 1.06 mₑ in all directions. Their density-of-states mass, with all bands and valleys, is 1.03 mₑ. At the edge's own wavevector, the next band of its spin lies 3.46 eV higher. Among the states within 0.1 eV of the edge, that vertical distance falls to about 3.07 eV.", "Holes: 2.55 mₑ in all directions. Their density-of-states mass, with all bands and valleys, is 3.08 mₑ. At the edge's own wavevector, the next band of its spin lies 1.98 eV lower. Among the states within 0.1 eV of the edge, that vertical distance falls to about 1.69 eV.", "The magnetic cell is twice as large as the crystal's primitive cell. That folds the bands, so the next band can be the same one, brought from another wavevector.", "With a gap under 0.1 eV the masses are unsure, since a slight error in the levels could close it, or change a light mass greatly.", "The remaining notes are on the crystal's structure and ground state.", "In r²SCAN+rVV10, a gap as narrow as this crystal's is often half the real one, or less."]}, "run_times": {"this_property": ["r²SCAN+rVV10 single point with band energies, 6 runs (18 atoms, 245 k-points, spin-polarised): from 8 s (bands at 8 k-points) to 71 s (bands at 320 k-points) on 16 vCPUs, summing to 3.3 min.", "BoltzTraP2, band interpolation and Boltzmann transport (18 atoms, 4 bands, 258 irreducible k-points): 6 s on 4 vCPUs (AMD EPYC).", "Together these used 53 vCPU-minutes."]}}